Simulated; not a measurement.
{"formula": "RbNa3(NO3)4", "space_group": "R32", "property": "Bader charges", "method": {"name": "r²SCAN, with Bader's analysis of the density", "program": "our DFT code", "known_error": "In our tests on over 100 crystals, our DFT code's and VASP's mean charges of an element differed by 0.01 e in the median, and by about 0.3 e at most, in perchlorates, where our DFT code's match a calculation with all the electrons."}, "notes": ["A Bader charge is not an oxidation state: in a salt it's usually smaller, and in an alloy it also counts how the atoms share the space.", "Our own script averages the atoms' charges, and gives any maximum of the density on a bond between two like atoms of a non-metal or metalloid to those atoms.", "The remaining notes are on the crystal's structure and ground state.", "The gap in r²SCAN is typically 20 to 30% too narrow, by our tests."], "structure": {"cell": {"a": 10.445, "c": 8.825}, "sites": [["Rb", "3a", 0, 0, 0], ["Na", "9d", 0.5369, 0, 0], ["N", "3b", 0, 0, 0.5], ["N", "9e", 0.4632, 0, 0.5], ["O", "9e", 0.5839, 0, 0.5], ["O", "9e", 0.88, 0, 0.5], ["O", "18f", 0.0125, 0.2166, 0.8062]], "relaxed_in": "r²SCAN", "starting_structure": "a calculated one from the Alexandria database"}, "values": {"mean_charges_e": {"Rb": 0.9, "Na": 0.91, "N": 0.91, "O": -0.6}, "mean_basin_volumes_Å3": {"Rb": 24.5, "Na": 8.6, "N": 6.0, "O": 16.9}}, "ground_state": {"method": "r²SCAN", "program": "our DFT code", "energy_above_hull_meV_per_atom": 22, "magnetic_order": "none"}, "run_times": {"this_property": ["Our DFT code, r²SCAN single point with Bader charges (20 atoms, 175 k-points): 35 s on 4 vCPUs (Intel Xeon)."]}}